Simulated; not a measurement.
{"formula": "Mg2Ni4Si3", "space_group": "Cmce", "property": "orbital make-up of the electronic states", "method": {"name": "r²SCAN, with Löwdin's projections of the states", "program": "our DFT code", "known_error": "In our tests on 61 crystals, our DFT code and VASP agreed within 0.05 eV on a centre and 1 point on a share nine times in ten, but another choice of orbitals often changes a share by 10 to 60% of itself, and typically moves a centre by 0.1 eV, or by 0.3 for an early metal's d and 0.7 for a metal's p."}, "notes": ["Our DFT code projects the states on free atoms' orbitals, made orthogonal by Löwdin's method, and our own script averages over energy, so counts and shares are approximate.", "A shell's centre is the mean energy of the middle 80% of its filled states, over all its element's atoms, and its marks are the means around their 10% and 90% points. Its count includes its share of the bonds, so a formally empty shell has one too.", "Energies are from the Fermi level, and states are counted down to −12 eV, or −17 for Si 3p. A shell may have gaps between its marks, so its centre is a mean and needn't be a level. Weight in a distant band can pull a mark far out, and the centre too.", "Densities of states are of both spins, and are converged to about 5%, except beside narrow peaks and in dips. Those at the Fermi level are averaged over about 0.1 eV, so beside a steep edge they take in its tail.", "The rest of the states lies in shells that aren't named, such as most elements' outer s, or in no orbital, as between the atoms. Most metals' empty p shells aren't projected on, so their neighbours' counts and shares take in part of that weight."], "values": {"filled_shells": {"Ni 3d": {"electrons_per_atom": 9.0, "centre_eV": -2.46, "lower_mark_eV": -4.2, "upper_mark_eV": -1.2}, "Si 3p": {"electrons_per_atom": 3.3, "centre_eV": -4.45, "lower_mark_eV": -7.8, "upper_mark_eV": -1.1}}, "states_at_the_fermi_level_per_eV_per_atom": 0.41, "mean_states_per_eV_per_atom_in_ranges_from_the_fermi_level": {"−1.5 to 0 eV": 0.66, "−0.3 to 0 eV": 0.4, "0 to 0.3 eV": 0.35, "0 to 1.5 eV": 0.32}, "shares_at_the_fermi_level_percent": {"Ni 3d": 43, "Si 3p": 32, "the rest": 25}, "states_at_the_fermi_level_per_eV_per_atom_of_its_element": {"Ni 3d": 0.4, "Si 3p": 0.39}}, "structure": {"cell": {"a": 5.016, "b": 13.758, "c": 6.673}, "sites": [["Mg", "8f", 0, 0.0951, 0.398], ["Ni", "8e", 0.25, 0.4295, 0.25], ["Ni", "8f", 0, 0.176, 0.0154], ["Si", "4a", 0, 0, 0], ["Si", "8e", 0.25, 0.2624, 0.25]], "relaxed_in": "r²SCAN", "starting_structure": "a calculated one from the Alexandria database"}, "ground_state": {"method": "r²SCAN", "program": "our DFT code", "energy_above_hull_meV_per_atom": 24, "magnetic_order": "none"}, "notes_on_the_results": {"notes": ["Within 1.5 eV of the Fermi level the density of states, per eV and atom and averaged over about 0.1 eV, is highest (1.50) at −1.40 eV. Within 1.5 eV of the Fermi level it is lowest (0.25) at the upper end of that range."]}, "run_times": {"this_property": ["Our DFT code, r²SCAN single point with density of states (18 atoms, 384 k-points, 1,960-point k-mesh for the density of states): 55 s on 16 vCPUs (AMD EPYC)."]}}